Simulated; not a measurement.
{"formula": "TlCuRhCl6", "space_group": "C2", "property": "band gap", "method": {"name": "HSE06, without phonons or spin–orbit coupling, but for the values that name the coupling", "program": "dft", "known_error": "In our tests on 44 magnetic insulators of 3d metals, HSE06 missed the measured gap, mostly an edge of absorption, by 0.7 eV on average, and was usually too wide."}, "notes": ["The least direct gap is taken within one spin.", "HSE06's band edges were sought on its k-mesh, at points where the ground state's bands lie at or near their edges, and where its own levels pointed to a narrower gap. So a place that symmetry doesn't fix is usually taken from those bands, and is only rough.", "That is with the moments along c, and is only an estimate, since a magnet's band edges may be other states in the two methods.", "Coordinates of k are in the reciprocal axes of the conventional cell.", "The remaining notes are on the crystal's structure and ground state.", "r²SCAN binds monovalent Cu in halides too weakly against divalent Cu and the metal, by 0.3 to 0.5 eV for each Cu atom in our tests against measurement. So it makes the real CuCl, CuBr and CuI unstable, and halides with less Cu too stable.", "r²SCAN+rVV10 can choose the wrong magnetic order, or give one to a crystal that really has none."], "caution": "The crystal's structure or ground state is in some doubt; see the notes after the results.", "values": {"band_gap_eV": 1.95, "gap_type": "indirect", "valence_top_at": "zone-boundary point k = (0, 1, 0.5)", "conduction_bottom_at": "near k = (0.33, 0, −0.08)", "least_direct_gap_eV": 1.98, "least_direct_gap_at": "zone-boundary point k = (0, 1, 0.5)", "band_gap_with_spin_orbit_eV": 1.93, "sizes_of_the_largest_moments_within_atomic_spheres_μB": {"Cu": 0.69}}, "structure": {"cell": {"a": 6.078, "b": 10.804, "c": 7, "beta": 90.48}, "sites": [["Tl", "2a", 0, 0, 0], ["Cu", "2b", 0, 0.3335, 0.5], ["Rh", "2b", 0, 0.6721, 0.5], ["Cl", "4c", 0.1466, 0.5153, 0.3134], ["Cl", "4c", 0.1869, 0.8228, 0.3191], ["Cl", "4c", 0.1952, 0.1848, 0.2927]], "relaxed_in": "r²SCAN+rVV10", "starting_structure": "a calculated one from the Alexandria database"}, "ground_state": {"method": "r²SCAN+rVV10", "program": "dft", "energy_above_hull_meV_per_atom": 59, "band_gap_eV": 0.39, "band_gap_with_spin_orbit_eV": 0.37, "magnetic_order": "ferromagnetic", "kind_of_order_is_decided_in_this_method": false}, "notes_on_the_results": {"notes": ["Both edges belong to the minority spin.", "The gap with spin–orbit coupling is HSE06's, less the 0.02 eV that the coupling takes from the gap in r²SCAN+rVV10 on this structure.", "The coupling changes the ground state's gap by at most a third, and on average narrows its direct gaps by under a third of the least one, so the bands are taken not to be inverted by it.", "The remaining notes are on the crystal's structure and ground state.", "The crystal's relaxation began in space group P312 with 9 atoms in the primitive cell, and didn't keep that symmetry.", "The magnetic order is undecided, since the lowest states are too close to rank with confidence."]}, "run_times": {"this_property": ["HSE06 single point with band energies (9 atoms, 36 k-points, bands at 5 k-points, spin-polarised): 78 s on 16 vCPUs (Intel Xeon)."]}}